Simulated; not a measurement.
{"formula": "Ca5(AsO4)3F", "space_group": "P-1", "property": "Bader charges", "method": {"name": "r²SCAN, with Bader's analysis of the density", "program": "our DFT code", "known_error": "In our tests on over 100 crystals, our DFT code's and VASP's mean charges of an element differed by 0.01 e in the median, and by about 0.3 e at most, in perchlorates, where our DFT code's match a calculation with all the electrons."}, "notes": ["A Bader charge is not an oxidation state: in a salt it's usually smaller, and in an alloy it also counts how the atoms share the space.", "Our own script averages the atoms' charges, and gives any maximum of the density on a bond between two like atoms of a non-metal or metalloid to those atoms.", "The remaining notes are on the crystal's structure and ground state.", "The gap in r²SCAN is typically 20 to 30% too narrow, by our tests."], "structure": {"cell": {"a": 6.98, "b": 9.558, "c": 9.653, "alpha": 60.55, "beta": 88.09, "gamma": 89}, "sites": [["Ca", "2i", 0.0022, 0.311, 0.3455], ["Ca", "2i", 0.2328, 0.749, 0.2477], ["Ca", "2i", 0.2442, 0.0077, 0.7556], ["Ca", "2i", 0.2665, 0.228, 1.006], ["Ca", "2i", 0.4958, 0.3563, 0.3006], ["As", "2i", 0.2258, 0.6283, 0.9735], ["As", "2i", 0.2631, 0.3891, 0.6303], ["As", "2i", 0.2632, 0.9737, 0.3959], ["O", "2i", 0.0509, 0.7679, 0.8981], ["O", "2i", 0.0515, 0.903, 0.3746], ["O", "2i", 0.0981, 0.2774, 0.7727], ["O", "2i", 0.2188, 0.5186, 0.879], ["O", "2i", 0.2161, 0.5191, 0.1737], ["O", "2i", 0.2116, 0.5877, 0.5324], ["O", "2i", 0.2575, 0.1745, 0.3125], ["O", "2i", 0.2789, 0.3125, 0.5065], ["O", "2i", 0.2956, 0.8757, 0.595], ["O", "2i", 0.4271, 0.9248, 0.2954], ["O", "2i", 0.4364, 0.7278, 0.9141], ["O", "2i", 0.4625, 0.3695, 0.7343], ["F", "2i", 0.2556, 0.9821, 0.0063]], "relaxed_in": "r²SCAN", "starting_structure": "a measured one from the Crystallography Open Database"}, "values": {"mean_charges_e": {"Ca": 1.66, "As": 2.79, "O": -1.32, "F": -0.85}, "mean_basin_volumes_Å3": {"Ca": 12.0, "As": 7.6, "O": 15.0, "F": 17.2}}, "ground_state": {"method": "r²SCAN", "program": "our DFT code", "energy_above_hull_meV_per_atom": 0, "magnetic_order": "none"}, "run_times": {"this_property": ["Our DFT code, r²SCAN single point with Bader charges (42 atoms, 80 k-points): 43 s on 16 vCPUs (AMD EPYC)."]}}